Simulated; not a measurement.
{"formula": "Ca5ScMg6", "space_group": "Immm", "property": "relaxed structure and formation energy", "method": {"name": "r²SCAN", "program": "dft", "known_error": "On alloys and other crystals with few anions or none in our tests, it missed measured formation enthalpies by 0.05 eV per atom and volumes by 1.5% on average. Its competing phases and elements may have used any of our builds. Put on one zero, their energies agreed within 0.13 meV per atom in nine of ten, but about one magnetic run in fifty ended in another state."}, "notes": ["A learned potential took the relaxation's first steps, and DFT finished it. No distortion of lower symmetry was looked for, except any that an order of spins or orbitals brings, so the crystal may be unstable against one.", "The hull is built from a list of measured and predicted phases of these elements, in the same method. Most of those were relaxed by a learned potential and then loosely by DFT, which in a few left the potential's cell as it was.", "In our tests the cohesive energies of 22 transition metals missed by 0.4 eV per atom on average, and a compound carries its elements' errors in proportion.", "The states at the Fermi level are averaged over about 0.1 eV.", "A label such as Ca1 counts that element's sites, in the structure's order.", "The formation energy is relative to fcc Ca, hcp Sc (ferromagnetic in r²SCAN, unlike the real metal; the moments lower that metal by about 40 meV per Sc atom) and hcp Mg.", "Our list of phases has no other structure of this formula, so none was compared."], "values": {"formation_energy_eV_per_atom": -0.054, "energy_above_hull_meV_per_atom": 45, "cohesive_energy_eV_per_atom": 2.11, "band_gap_eV": 0.0, "states_at_fermi_level_per_eV_per_atom": 0.77, "unenhanced_sommerfeld_coefficient_mJ_per_K2_per_mol_of_atoms": 1.81, "density_g_per_cm3": 1.82, "volume_Å3_per_atom": 29.79, "magnetic_order": "none", "dimensions_of_bonding": 3, "is_polar": false, "nearest_neighbours_Å": {"Sc–Mg": 3.2, "Ca–Mg": 3.32}, "neighbours": {"Ca1": "8 Mg (4 at 3.35 and 4 at 3.52 Å), 4 Ca at 3.87 Å and 2 Sc at 3.89 Å", "Ca2": "8 Mg (4 at 3.32, 2 at 3.35 and 2 at 3.48 Å) and 4 Ca (2 at 3.88 and 2 at 3.90 Å)", "Ca3": "8 Mg (4 at 3.46, 2 at 3.47 and 2 at 3.48 Å) and 6 Ca (2 at 3.87, 2 at 3.88 and 2 at 3.90 Å)", "Sc": "8 Mg (4 at 3.20 and 4 at 3.26 Å) and 6 Ca (2 at 3.89 and 4 at 3.98 Å)", "Mg1": "2 Sc at 3.26 Å, 6 Ca (2 at 3.35, 2 at 3.48 and 2 at 3.52 Å) and 1 Mg at 3.44 Å", "Mg2": "1 Sc at 3.20 Å, 7 Ca at 3.32 to 3.48 Å and 1 Mg at 3.64 Å"}, "lowest_mixture_of_other_formulas": [{"formula": "CaMg2", "space_group": "P6_3/mmc", "share_of_atoms": 0.75, "formation_energy_eV_per_atom": -0.131, "structure_is_from": "the Materials Project"}, {"formula": "Ca", "share_of_atoms": 0.167}, {"formula": "Sc", "share_of_atoms": 0.083}], "energy_above_that_mixture_meV_per_atom": 45}, "structure": {"cell": {"a": 5.529, "b": 7.785, "c": 16.612}, "sites": [["Ca", "2a", 0, 0, 0], ["Ca", "4i", 0, 0, 0.3272], ["Ca", "4j", 0.5, 0, 0.1633], ["Sc", "2d", 0.5, 0, 0.5], ["Mg", "4h", 0, 0.2208, 0.5], ["Mg", "8l", 0, 0.2662, 0.1588]], "relaxed_in": "r²SCAN", "before_relaxation": {"source": "a calculated one from the Alexandria database", "space_group": "Immm", "cell": {"a": 5.538, "b": 7.733, "c": 16.598}, "sites": [["Ca", "2a", 0, 0, 0], ["Ca", "4i", 0, 0, 0.3276], ["Ca", "4j", 0.5, 0, 0.1636], ["Sc", "2d", 0.5, 0, 0.5], ["Mg", "4h", 0, 0.2214, 0.5], ["Mg", "8l", 0, 0.2653, 0.1588]]}}, "notes_on_the_results": {"notes": ["No lower state came from starting with parallel or opposed spins. The first, coarse run had moments, which died in the relaxation."]}, "run_times": {"relaxation_and_ground_state": ["The learned potential PET-MAD, first guess at the structure, which DFT may not use (12 atoms): 10 s on 4 vCPUs (Intel Xeon).", "r²SCAN single point, 3 runs (12 atoms): from 23 s (24 k-points, spin-polarised) to 33 s (128 k-points, light settings) on 4 vCPUs (Intel Xeon), summing to 82 s.", "r²SCAN single point, 7 runs: from 16 s (12 atoms, 120 k-points, spin-polarised, light settings) to 30 s (24 atoms, 64 k-points, spin-polarised, light settings) on 16 vCPUs (Intel Xeon), summing to 2.7 min.", "r²SCAN relaxation, 2 runs (12 atoms, 120 k-points, spin-polarised, 4 steps): 12 to 22 s each on 16 vCPUs.", "r²SCAN single point with band energies (12 atoms, 135 k-points, bands at 110 k-points): 22 s on 16 vCPUs (Intel Xeon).", "Together these used 64 vCPU-minutes."]}}